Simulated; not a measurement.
{"film": "PtSi", "face": "PtSi(011)", "precursor": "PtCl2(CO)2", "co_reactants": ["SiH4", "H2"], "about": "A calculated cycle of thermal atomic layer deposition (ALD), in growth on one face of the film itself, so it says nothing of nucleation on another material. Its values are calculated, and use a measurement only where they say so. The precursor and the process may never have been tried, and volatility wasn't calculated. * marks an adsorbed species, (g) a gas and (s) a solid. Formulas show which atoms are joined, and no multiple bonds.", "caveat": "In rev-vdW-DF2's tests of this slab with Cl, CO and an adatom, a finer k-mesh than the energies' moved an energy of adsorption by up to 0.02 eV (1.4%), and more held layers by 0.11 eV (9.7%), where the percentages are of those energies' mean size.", "series": ["Thermal ALD on PtSi(011) with SiH4 and then H2, in which the metal's precursor changes", "Thermal ALD on PtSi(011) from PtCl2(CO)2, in which the co-reactant changes", "Thermal ALD from PtCl2(CO)2 and SiH4 and then H2, in which the film or its face changes"], "conditions": "PtCl2(CO)2 at 10 Pa for 2 s, then SiH4 at 100 Pa for 10 s, then H2 at 100 Pa for 10 s, each followed by 5 s in vacuum.", "method": {"slab": "The slab was cut from the crystal at rev-vdW-DF2's lattice (a = 5.657, b = 3.626, c = 5.967 Å), and is 8.2 Å thick, with its lowest 50% of atoms held and Si outermost. In rev-vdW-DF2 it had the lowest surface energy of 37 endings of 9 low-index faces that aren't polar, each in its smallest cell, at chemical potentials midway between those of the film's equilibria with its two neighbouring solids.", "dft": "Plane-wave PAW DFT in our DFT code. Each adsorbed fragment and each step was calculated alone on a slab about 11 to 14 Å wide. Learned potentials proposed poses and paths, and rev-vdW-DF2 gave the structures and the adsorbates' harmonic vibrations. r²SCAN+rVV10, optB88-vdW and RPBE are single points on those. optB88-vdW is close kin to rev-vdW-DF2, so their agreement shows little. RPBE has no dispersion, and can leave a molecule unbound on those structures, which acts as a false barrier to its landing, so its kinetics means little for bulky precursors.", "network": "The steps were listed by rule: the loss of each ligand, the scissions of small fragments, chosen transfers of H and of ligands, and the ways to volatile products. A step outside that list may be faster. A metal complex or silane that any of our cycles doses is taken only in the pose in which it lands, even where a step makes it on the face. Some have a form that is lower by 0.2 to about 2 eV, so such a step can be far too slow. No step here joins C* to C2*, which can matter. ", "rates": "Harmonic transition-state theory, on the adsorbates' own modes less a saddle's lowest, with those under 50 cm⁻¹ raised to that, and ideal gases with their full entropy. There's no tunnelling, and equivalent paths count once. Diffusion and a molecule's landing in its adsorbed state are assumed to have no barrier. An atom joins or leaves a solid, with no barrier, as a bare adatom. On a flat face a lone one usually lies well above the solid, so the last ligand may leave more easily at a real step or island. A metal atom can also do so with one of the face's O, as at a kink, and in a further run with one halogen. Either can give etching, which may or may not be real. Where DFT's layers of a compound film's own elements, or of Al or Zn, gather into islands, atoms also pass straight between those and the solids, which can speed etching as well as growth, though a step's values are a lone adatom's. Other atoms first have to leave theirs.", "simulation": "Our own mean-field rate equations, with 15 sites a nm² and nothing fitted to measurements, ran from the clean face for up to 100 cycles. Residues can go on building up for thousands, so even a growth that isn't marked as still changing may later fall, or stop. By-products never return, one with a metal, Si or B but no C or H leaves no faster than its vapour pressure in that functional allows (where it isn't also a reactant, and the calculated solids and 100 Pa of O2 can make it up; RPBE's is often many powers of ten above the others', and can give false etching), and the face keeps its structure. In a cycle, residues stay on top and block the face, and a solid that their chemical potentials favour is only noted. The precursor was also run by itself, on the steps that all its cycles on this face share, and once more with its metal's carbides, nitrides, oxides and phosphides free to grow and one atomic layer of the film within reach. Any carbon of its own can also become graphite, with no barrier, in a third such run, and in no other. In those three its own O, and its N except on a nitride, are crowded as its other fragments are. No other solid has a surface of its own, so the model can miss the growth of an oxide that ends a real window. The cycles ended sooner only where they repeated exactly, or were very slow to integrate. Any others are marked as still changing if their deposit varied by over 5% plus 0.005 atoms a nm² in the last 30, unless they swing. A swing's mean can depend on the time steps. The metal and each calculated compound of the film's two elements can grow, with no barrier to nucleation or to mixing, though a bare metal atom reaches a compound only through its pure solid, and one atomic layer of the earlier film can react in each cycle, or in the whole of a reactant's run by itself. Many windows rest on that depth. Pt2Si3 is left out, as it's unstable to PtSi and Si at 300 °C in all four functionals. Si or B that nothing takes up stays adsorbed, so its dose limits itself by assumption. Bare foreign adatoms that are under 1e-20 a site name no solid, unless the face also holds islands of them, or bare carbon chains. A gas whose solids weren't calculated is assumed to have another halide's vapour pressure: PtCl2 takes PtI2's. In rev-vdW-DF2 at 300 °C, 37 pairs of one metal's like chlorides, bromides and iodides, of which at least one was under 100 Pa, differed by a mean 0.8 powers of ten (6% of the free energy of vaporisation), and Mo's and Rh's fluorides by up to 4.", "crowding": "A fragment's binding weakens as in DFT's layers of it, or of one with the same two or more atoms other than H, and steeply beyond the densest, which a small cell can make too sharp for a large ligand. Any other, and NH3, is raised by the layer's spreading pressure times its van der Waals footprint, and if it's volatile by at most its binding. Any attraction in DFT's layers is left out, unless single atoms gather into islands. A gas with a calculated vapour pressure counts as volatile above 1e-4 Pa, a sharp switch that can itself start or stop the growth. Only this cycle's own layers lend their curves, so another cycle on this face may crowd the same fragment differently. A molecule that may lie on top of the layer takes almost no room, so one that evaporates slowly can pile up past a layer. A metal complex's saddle is raised as its reactants are, and any other by the mean of its two sides. There are no hydrogen bonds between unlike species, so NH3 and H2O are hindered too much. In 5678 of our rev-vdW-DF2 calculations of a fragment or a saddle in a layer of another, made after this rule was chosen, the mean rise was 0.52 eV, and 0.80 eV by this rule, whose mean error was 0.50 eV (77% of the rises' mean size). 40% of those layers were of O, CO, Cl or F, and 75% on pure metals. A full layer can jam, since a step's products need their whole size in it, which can give a false lack of growth. Growth can be very sensitive to those sizes: making one residue 7% smaller cut one cycle's a hundredfold, and giving fragments that differ only in H their own sizes, in place of one, moved some onsets by over 200 K, in several functionals alike. The model also assumes that H crowds only H, that bare metal atoms crowd only each other, that a co-reactant's own O, N, halogen, Si, B, Al or Zn species crowd only each other (but for O beside a halide or oxide precursor), and that all the rest crowd each other. In DFT's layers those groups do crowd each other. The assumption stands in for a real layer's defects and for reactions on top of it, so the groups' amounts can add up to more than a real face holds. One further run has a single group."}, "checks_against_measurements": ["This model missed our pass mark against published processes (70% of each outcome right, and temperatures within 50 K, better than guessing their median and 75% in order). So did an earlier version, whose cases guided its changes. It ran at its own doses, on flat faces, and is fitted to no case, but wasn't built blind to any. Growth counted, self-limited or not, at any temperature that the paper tried, unless one foreign solid stayed favoured. The figures are rev-vdW-DF2's. Its new cases are too few for a pass. Of 6 processes that grew the metal, it grew it in 3, but all of those are just old cases with one more dose. In 6 that grew an oxide or a nitride, it grew no metal, but nothing else either. For 7 precursors, its temperatures of decomposition were a mean 219 K from the published ones (42% of the absolute temperature; +162 K with its sign), or 120 K (23%; +40 K) if their carbon can become graphite, against 85 K for guessing their median. Many of the published ones are only upper bounds, and one is disputed. On the old cases, which are no test of the changes, it grew the metal in 19 of the 24 that did (RPBE in 4, and rev-vdW-DF2 in 2 if every adsorbate crowds every other), and wrongly in 3 of the 11 that didn't. It was off by 78 K (16%; +58 K) in 18 lowest reported temperatures of growth, against 47 K for guessing, and by 267 K (50%; +255 K) in 8 of decomposition, or 126 K (24%; +37 K) with graphite, against 86 K. Temperatures outside 50 to 650 °C count as those ends, and without graphite 9 of the 15 precursors didn't decompose below 650 °C. Most of the processes that grew the metal burn the ligands of Ru, Rh or Ir, and none confirms the model's growth from a chloride, or of a silicide or an aluminide.", "Against the tabulated enthalpies of 26 whole reactions of 12 precursors (halides, carbonyls and RuO₄), for each molecule of precursor, the mean absolute error was 1.57 eV (47% of the mean size) in rev-vdW-DF2, 1.59 (47%) in r²SCAN+rVV10, 1.94 (57%) in optB88-vdW and 1.76 (52%) in RPBE. Every one was too far uphill in every method, so the methods' spread doesn't show this error. VASP repeated three of them in all but RPBE, and was a further 0.05 to 0.36 eV uphill (2% to 13% of the error). In rev-vdW-DF2, 93 differences between them of over 0.3 eV (5.1 on average) were 15% off, and 95% had the right sign. So rev-vdW-DF2 missed our pass mark (0.5 eV and 15%). For 3 that burn two precursors' ligands, the mean absolute error was 5.53 eV (8.9% of the mean size) in rev-vdW-DF2, 4.46 (7.1%) in r²SCAN+rVV10, 5.67 (9.1%) in optB88-vdW and 4.88 (7.8%) in RPBE. So rev-vdW-DF2 missed our pass mark (the same).", "Against 15 barriers of small molecules on Ru, Rh, Ir and NiAl, derived from measurements (three are those of functionals that match molecular beams, one of them RPBE), the mean absolute error was 0.41 eV (46% of the mean size) in rev-vdW-DF2, 0.50 (55%) in r²SCAN+rVV10, 0.35 (39%) in optB88-vdW and 0.16 (18%) in RPBE. On average rev-vdW-DF2 put the 7 from the gas 0.56 eV (77%) too low, the 5 splittings on the surface 0.29 eV (31%) too low and the 3 recombinations 0.28 eV (22%) too high. In rev-vdW-DF2, 29 differences between them of over 0.2 eV (0.87 on average) were 58% off, and 86% had the right sign. So rev-vdW-DF2 missed our pass mark (0.2 eV and 25%, with differences under 50% off and 85% right in sign). RPBE met it. Trends between faces are barely tested. No measured case had a halogen, a precursor or a large ligand, or was on Mo or a silicide.", "Against 9 binding energies of H, O and small molecules on Ru, Rh and Ir, derived from measurements, the mean absolute error was 0.33 eV (29% of the mean size) in rev-vdW-DF2, 0.49 (43%) in r²SCAN+rVV10, 0.33 (29%) in optB88-vdW and 0.29 (25%) in RPBE. In rev-vdW-DF2, all of them were too strong. RPBE's error is mostly that of NH₃ and two alkanes, which it binds too weakly or not at all. In rev-vdW-DF2, 7 differences between them of over 0.2 eV (0.61 on average) were 25% off, and 100% had the right sign. So rev-vdW-DF2 missed our pass mark (0.2 eV and 25%, with differences under 50% off and 85% right in sign). Trends between faces are barely tested. No measured case had a halogen, a precursor or a large ligand, or was on Mo or a compound."], "this_network": {"fragments": 59, "steps": {"with a saddle": 88, "with no saddle on their lowest proposed path": 4, "with an estimated top": 3, "dropped, since a fragment of theirs falls apart by itself": 2}, "layers": 16}, "how_steps_are_given": "Each functional's list is the reaction energy and the barrier (electronic, in eV), and log10 of the rate constant per second at 200, 300 and 400 °C. All are for the bare face, and count from reactants that lie apart, so crowding changes them. A rate is the constant times each reactant's coverage, and a landing's is for one site at its dose's pressure. The bonds and the prefactor are rev-vdW-DF2's, and the prefactor goes with the electronic barrier at 300 °C. The lists of fastest steps rank only scissions, chosen transfers and desorption, and not additions or most other reverse steps, which may be faster.", "cycle": {"simulation": "rev-vdW-DF2's at 350 °C", "outcome": "self-limited growth; a dose converts or removes nearly all of the main solid within reach, so the amounts may depend on that assumed depth", "its last cycle's balance for each Pt atom, to two figures, without traces but with side reactions, which an endless supply of gas can make huge": "PtCl2(CO)2(g) + 1.8 SiH4(g) → PtSi(s) + 0.17 SiCl4(g) + 0.64 SiCl2(g) + 2 CO(g) + 3.6 H2(g)", "route": "One closed route along that cycle's net flows, for one unit of PtSi. Others run beside it, so its net reaction needn't be the balance. On balance this route takes up no H2.", "net": {"reaction": "PtCl2(CO)2(g) + 2 SiH4(g) → PtSi(s) + SiCl2(g) + 2 CO(g) + 4 H2(g)", "electronic energy, and free energy at 200, 300 and 400 °C with each gas at 1 bar, in eV": {"rev-vdW-DF2": [-0.57, -3.22, -3.71, -4.21], "r²SCAN+rVV10": [-0.29, -2.93, -3.43, -3.93], "optB88-vdW": [-0.45, -3.09, -3.59, -4.09], "RPBE": [-0.13, -2.78, -3.28, -3.78]}, "agreement": "The functionals agree on the sign at 300 °C, where they differ by up to 0.43 eV, or 12% of its mean size.", "by_other_methods": {"about": "Enthalpy at 298 K, partly from measurement. The gases and the solid's free atoms are in each method, in Gaussians, with rev-vdW-DF2's vibrations. The atoms condense by their elements' measured enthalpies of sublimation (CRC Handbook, 2000), and a compound forms from its elements in rev-vdW-DF2. It has no spin–orbit coupling, whose lowering of a heavy atom would put deposition further downhill. No rate or simulation uses it. Against the tabulated enthalpies of 12 reductions of gaseous halides and oxides by H₂, the mean absolute error was 0.46 eV (20% of the mean size) in ωB97M-V, 0.55 (23%) in ωB97M(2) and 0.35 (15%) in CCSD(T). So ωB97M-V missed our pass mark (0.5 eV and 15%). On the 26 reactions by which the slabs' methods were checked, the mean absolute error was 0.72 eV (21% of the mean size) in ωB97M-V, 0.85 (25%) in ωB97M(2) and 0.32 (9.4%) in CCSD(T). On the 3 that burn ligands, the mean absolute error was 1.68 eV (2.7% of the mean size) in ωB97M-V, 1.68 (2.7%) in ωB97M(2) and 0.32 (2.1%) in CCSD(T) (on the 1 that gave a value). No scored case had Rh or Ir.", "enthalpy_at_25_°C_eV": {"CCSD(T)": -1.43, "ωB97M-V": -1.71, "ωB97M(2)": -1.13}}}, "doses": [{"dose": "PtCl2(CO)2", "sum": "PtCl2(CO)2(g) + Si* → Pt* + SiCl2(g) + 2 CO(g)", "steps": [{"step": "PtCl2(CO)2(g) → PtCl2(CO)2*", "rev-vdW-DF2": [-1.77, 0.0, 3.7, 3.6, 3.6], "r²SCAN+rVV10": [-2.07, 0.0, 3.7, 3.6, 3.6], "optB88-vdW": [-1.81, 0.0, 3.7, 3.6, 3.6], "RPBE": [-0.18, 0.0, 1.0, 0.9, 0.8]}, {"step": "PtCl2(CO)2* → Pt(CO)2* + 2 Cl*, with no saddle by assumption", "note": "Many starts of PtCl2(CO)2* fell apart as they relaxed on the learned potential PET-MAD, so the simulation lets it split and rejoin with no saddle, beside any path that has one. DFT didn't test that.", "reaction_energy_eV": {"rev-vdW-DF2": -2.69, "r²SCAN+rVV10": -3.08, "optB88-vdW": -2.63, "RPBE": -3.33}}, {"step": "Pt(CO)2* → Pt(CO)* + CO*", "rev-vdW-DF2": [0.31, 0.62, 5.8, 6.9, 7.7], "r²SCAN+rVV10": [0.28, 0.75, 4.4, 5.8, 6.7], "optB88-vdW": [0.3, 0.6, 6.0, 7.1, 7.9], "RPBE": [0.2, 0.75, 4.4, 5.8, 6.7], "bonds_at_the_saddle": "Pt–C 2.75 Å", "log10_prefactor": 12.4}, {"step": "Pt(CO)* → Pt* + CO*", "rev-vdW-DF2": [1.42, 1.52, -3.3, -0.5, 1.4], "r²SCAN+rVV10": [1.51, 1.63, -4.5, -1.5, 0.6], "optB88-vdW": [1.4, 1.51, -3.3, -0.5, 1.4], "RPBE": [1.72, 1.84, -6.7, -3.4, -1.0], "bonds_at_the_saddle": "Pt–C 2.82 Å", "log10_prefactor": 12.8}, {"step": "CO* → CO(g)", "times": "2", "rev-vdW-DF2": [0.64, 0.64, 9.2, 10.2, 10.9], "r²SCAN+rVV10": [0.78, 0.78, 7.7, 9.0, 9.9], "optB88-vdW": [0.61, 0.61, 9.5, 10.5, 11.1], "RPBE": [0.34, 0.34, 12.4, 12.8, 13.1], "log10_prefactor": 15.9}, {"step": "Cl* + Si* → SiCl*", "rev-vdW-DF2": [0.25, 0.6, 6.0, 7.1, 7.9], "r²SCAN+rVV10": [0.47, 0.91, 2.8, 4.4, 5.6], "optB88-vdW": [0.22, 0.58, 6.2, 7.3, 8.1], "RPBE": [0.34, 0.79, 4.0, 5.5, 6.5], "bonds_at_the_saddle": "Si–Cl 2.35 Å", "log10_prefactor": 12.4}, {"step": "SiCl* + Cl* → SiCl2*", "rev-vdW-DF2": [0.47, 0.84, 3.8, 5.4, 6.5], "r²SCAN+rVV10": [0.6, 0.95, 2.7, 4.4, 5.6], "optB88-vdW": [0.43, 0.85, 3.8, 5.3, 6.4], "RPBE": [0.52, 0.99, 2.2, 4.0, 5.3], "bonds_at_the_saddle": "Si–Cl 3.04 Å", "log10_prefactor": 12.8}, {"step": "SiCl2* → SiCl2(g)", "rev-vdW-DF2": [2.11, 2.11, -4.5, -0.8, 1.8], "r²SCAN+rVV10": [2.44, 2.44, -7.9, -3.6, -0.6], "optB88-vdW": [2.11, 2.11, -4.5, -0.8, 1.8], "RPBE": [1.39, 1.39, 3.2, 5.6, 7.2], "log10_prefactor": 17.8}]}, {"dose": "SiH4", "sum": "Pt* + 2 SiH4(g) → PtSi(s) + 4 H2(g) + Si*", "steps": [{"step": "SiH4(g) → SiH4*", "times": "2", "rev-vdW-DF2": [-0.22, 0.0, 5.2, 5.1, 5.1], "r²SCAN+rVV10": [-0.24, 0.0, 5.2, 5.1, 5.1], "optB88-vdW": [-0.28, 0.0, 5.2, 5.1, 5.1], "RPBE": [0.13, 0.13, 2.7, 3.2, 3.6]}, {"step": "SiH4* → SiH3* + H*", "times": "2", "rev-vdW-DF2": [-1.32, 0.4, 7.7, 8.3, 8.8], "r²SCAN+rVV10": [-1.63, 0.3, 8.7, 9.2, 9.5], "optB88-vdW": [-1.26, 0.49, 6.7, 7.6, 8.1], "RPBE": [-1.31, 0.53, 6.3, 7.2, 7.8], "bonds_at_the_saddle": "Si–H 1.69 Å", "log10_prefactor": 11.8}, {"step": "SiH3* → SiH2* + H*", "times": "2", "rev-vdW-DF2": [-0.28, 0.72, 4.3, 5.6, 6.5], "r²SCAN+rVV10": [-0.41, 0.74, 4.1, 5.4, 6.3], "optB88-vdW": [-0.21, 0.81, 3.4, 4.8, 5.8], "RPBE": [-0.11, 0.95, 1.8, 3.5, 4.7], "bonds_at_the_saddle": "Si–H 1.77 Å", "log10_prefactor": 11.9}, {"step": "SiH2* → SiH* + H*", "times": "2", "rev-vdW-DF2": [-0.39, 0.61, 7.3, 8.3, 9.0], "r²SCAN+rVV10": [-0.42, 0.65, 6.9, 8.0, 8.7], "optB88-vdW": [-0.35, 0.68, 6.6, 7.7, 8.5], "RPBE": [-0.4, 0.62, 7.3, 8.3, 9.0], "bonds_at_the_saddle": "Si–H 1.89 Å", "log10_prefactor": 13.7}, {"step": "SiH* → Si* + H*", "times": "2", "rev-vdW-DF2": [-0.32, 0.44, 9.1, 9.8, 10.3], "r²SCAN+rVV10": [-0.53, 0.49, 8.6, 9.4, 9.9], "optB88-vdW": [-0.29, 0.46, 8.8, 9.6, 10.1], "RPBE": [-0.44, 0.46, 8.8, 9.6, 10.1], "bonds_at_the_saddle": "Si–H 1.93 Å", "log10_prefactor": 13.6}, {"step": "2 H* → H2*", "times": "4", "rev-vdW-DF2": [1.23, 1.66, -3.5, -0.6, 1.4], "r²SCAN+rVV10": [1.59, 1.9, -6.1, -2.7, -0.3], "optB88-vdW": [1.2, 1.7, -4.0, -1.0, 1.1], "RPBE": [1.2, 1.7, -3.9, -0.9, 1.2], "bonds_at_the_saddle": "H–H 0.98 Å", "log10_prefactor": 14.0}, {"step": "H2* → H2(g)", "times": "4", "rev-vdW-DF2": [0.05, 0.05, 11.8, 11.7, 11.6], "r²SCAN+rVV10": [0.05, 0.05, 11.8, 11.8, 11.7], "optB88-vdW": [0.07, 0.07, 11.6, 11.5, 11.5], "RPBE": [-0.01, 0.0, 12.4, 12.3, 12.1], "log10_prefactor": 12.2}, {"step": "Pt* → Pt(s)", "reaction_energy_eV": {"rev-vdW-DF2": -0.51, "r²SCAN+rVV10": -0.51, "optB88-vdW": -0.49, "RPBE": -0.42}}, {"step": "Pt(s) + Si* → PtSi(s)", "reaction_energy_eV": {"rev-vdW-DF2": -1.54, "r²SCAN+rVV10": -1.6, "optB88-vdW": -1.52, "RPBE": -1.53}}]}]}, "competing_reactions": {"fastest_steps_of_each_reactant_and_ligand": {"PtCl2(CO)2*": [{"step": "PtCl2(CO)2* → PtCl(CO)2* + Cl*", "note": "Its lowest proposed path had no saddle. Any further barrier is the height of a pose on that path over the lowest one.", "rev-vdW-DF2": [-1.25, 0.0, 13.0, 13.1, 13.1], "r²SCAN+rVV10": [-1.48, 0.0, 13.0, 13.1, 13.1], "optB88-vdW": [-1.25, 0.0, 13.0, 13.1, 13.1], "RPBE": [-1.7, 0.0, 13.0, 13.1, 13.1], "log10_prefactor": 13.1}, {"step": "PtCl2(CO)2* → Pt(CO)2* + 2 Cl*, with no saddle by assumption", "values": "as above"}, {"step": "PtCl2(CO)2* → PtCl2(CO)* + CO*", "note": "Its top isn't a converged saddle, but is held where a learned potential's was.", "rev-vdW-DF2": [-0.44, 11.3, 11.6, 11.8], "r²SCAN+rVV10": [-0.62, 0.07, 12.2, 12.3, 12.4], "optB88-vdW": [-0.46, 0.09, 11.9, 12.1, 12.2], "RPBE": [-1.12, 0.0, 13.0, 13.1, 13.1], "log10_prefactor": 12.9}, {"step": "PtCl2(CO)2* → PtCl2(CO)2(g)", "rev-vdW-DF2": [1.77, 1.77, -1.2, 1.9, 4.1], "r²SCAN+rVV10": [2.07, 2.07, -4.4, -0.7, 1.8], "optB88-vdW": [1.81, 1.81, -1.7, 1.5, 3.8], "RPBE": [0.18, 0.18, 13.0, 13.1, 13.1], "log10_prefactor": 17.4}], "SiH4*": [{"step": "SiH4* → SiH4(g)", "rev-vdW-DF2": [0.22, 0.22, 11.7, 12.0, 12.1], "r²SCAN+rVV10": [0.24, 0.24, 11.6, 11.8, 11.9], "optB88-vdW": [0.28, 0.28, 11.1, 11.4, 11.6], "RPBE": [-0.13, 0.0, 13.0, 13.1, 13.1], "log10_prefactor": 13.9}, {"step": "SiH4* → SiH3* + H*", "values": "as above"}, {"step": "SiH4* + Cl* → SiH3* + HCl*", "rev-vdW-DF2": [0.62, 1.39, -2.2, 0.2, 1.9], "r²SCAN+rVV10": [0.66, 1.39, -2.1, 0.3, 2.0], "optB88-vdW": [0.67, 1.54, -3.8, -1.1, 0.8], "RPBE": [0.62, 1.52, -3.5, -0.9, 1.0], "bonds_at_the_saddle": "Si–H 1.99 Å, H–Cl 1.60 Å", "log10_prefactor": 12.5}], "H2*": [{"step": "H2* → H2(g)", "values": "as above"}, {"step": "H2* → 2 H*", "rev-vdW-DF2": [-1.23, 0.43, 6.1, 6.7, 7.1], "r²SCAN+rVV10": [-1.59, 0.31, 7.4, 7.8, 8.0], "optB88-vdW": [-1.2, 0.5, 5.3, 6.1, 6.6], "RPBE": [-1.2, 0.5, 5.4, 6.1, 6.6], "bonds_at_the_saddle": "H–H 0.98 Å", "log10_prefactor": 10.5}, {"step": "H2* + Cl* → HCl* + H*", "rev-vdW-DF2": [0.71, 1.12, -1.6, 0.4, 1.7], "r²SCAN+rVV10": [0.7, 1.09, -1.2, 0.6, 1.9], "optB88-vdW": [0.74, 1.23, -2.7, -0.6, 0.9], "RPBE": [0.74, 1.23, -2.6, -0.5, 0.9], "bonds_at_the_saddle": "H–H 1.11 Å, H–Cl 1.52 Å", "log10_prefactor": 10.2}], "CO*": [{"step": "CO* → CO(g)", "values": "as above"}, {"step": "CO* → C* + O*", "rev-vdW-DF2": [0.87, 2.24, -11.6, -7.5, -4.7], "r²SCAN+rVV10": [0.71, 2.41, -13.4, -9.0, -6.0], "optB88-vdW": [0.82, 2.19, -11.1, -7.1, -4.3], "RPBE": [1.08, 2.52, -14.6, -10.0, -6.7], "bonds_at_the_saddle": "C–O 2.20 Å", "log10_prefactor": 12.2}]}, "the_precursor_alone": {"about": "One dose and purge of the precursor on the clean face at 400 °C, in rev-vdW-DF2's simulation.", "gases_given_off_less_taken_up_per_nm2": {"CO(g)": 18, "PtCl2(CO)2(g)": -8.9, "SiCl4(g)": 3.1, "SiCl2(g)": 0.16, "Cl2(g)": 0.02}, "left_on_each_nm2": {"Pt*": 7.8, "Cl*": 5.1}, "one_of_its_routes": "PtCl2(CO)2(g) → Pt* + 2 CO(g) + 2 Cl*", "steps": [{"step": "PtCl2(CO)2(g) → PtCl2(CO)2*", "values": "as above"}, {"step": "PtCl2(CO)2* → Pt(CO)2* + 2 Cl*, with no saddle by assumption", "values": "as above"}, {"step": "Pt(CO)2* → Pt(CO)* + CO*", "values": "as above"}, {"step": "Pt(CO)* → Pt* + CO*", "values": "as above"}, {"step": "CO* → CO(g)", "times": "2", "values": "as above"}]}, "by_thermodynamics": {"about": "Each reactant's most favourable overall reaction by itself or with the film, whatever its rate, among the calculated solids and this network's gases, by rev-vdW-DF2's free energy at 300 °C.", "PtCl2(CO)2": {"reaction": "4 PtSi(s) + PtCl2(CO)2(g) → 5/2 Pt2Si(s) + SiO2(s) + 2 C(s) + 1/2 SiCl4(g)", "electronic energy, and free energy at 200, 300 and 400 °C with each gas at 1 bar, in eV": {"rev-vdW-DF2": [-7.6, -6.58, -6.39, -6.19], "r²SCAN+rVV10": [-8.56, -7.54, -7.35, -7.15], "optB88-vdW": [-7.96, -6.94, -6.74, -6.54], "RPBE": [-6.26, -5.24, -5.05, -4.85]}, "agreement": "The functionals agree on the sign at 300 °C, where they differ by up to 2.30 eV, or 36% of its mean size."}, "SiH4": {"reaction": "SiH4(g) → Si(s) + 2 H2(g)", "electronic energy, and free energy at 200, 300 and 400 °C with each gas at 1 bar, in eV": {"rev-vdW-DF2": [-0.24, -0.74, -0.84, -0.94], "r²SCAN+rVV10": [-0.18, -0.69, -0.78, -0.88], "optB88-vdW": [-0.2, -0.7, -0.8, -0.9], "RPBE": [0.0, -0.51, -0.6, -0.7]}, "agreement": "The functionals agree on the sign at 300 °C, where they differ by up to 0.24 eV, or 32% of its mean size."}, "H2": "none"}, "decomposition_in_the_gas": {"method": "Single points in Gaussian bases in our DFT code, on PBE0-D3(BJ) structures, for the single steps that a search with the learned potential OrbMol-v2 found likeliest. Saddles have transition-state theory's rates, and bonds that break without one a ceiling, from rejoining at every collision. The rates are for 10 Pa of the vapour in 100 Pa of N2, and are forward ones alone, so less is lost where the products rejoin. Surfaces, chains and routes of several steps aren't counted, and can be far faster. Against 5 measured rates of silanes' and aluminium alkyls' eliminations at high pressure, the rates were off by a mean factor of 18.1 in ωB97M-V, 19.8 in PBE0-D3(BJ) and 86.0 in r²SCAN-D4. As free-energy barriers, in ωB97M-V, 8 differences between them of over 0.2 eV (0.68 on average) were 29% off, and 100% had the right sign. So ωB97M-V missed our pass mark (tenfold, with differences under 50% off and 85% right in sign). No transition metal's rate was checked, nor the slowing at low pressure. These rates aren't in the simulation.", "PtCl2(CO)2": {"fastest_at_400_°C": "PtCl2(CO)2 → PtCl2(CO) + CO", "log10 of a ceiling on the calculated channels' forward rate per second at 200, 300 and 400 °C": {"ωB97M-V": [-1.7, 0.8, 2.4], "PBE0-D3(BJ)": [-3.1, -0.3, 1.5], "r²SCAN-D4": [-3.8, -0.8, 1.1], "ωB97M(2)": [-2.8, 0.0, 1.8], "CCSD(T)": [-2.1, 0.5, 2.2]}}, "SiH4": {"fastest_at_400_°C": "SiH4 → SiH2 + H2", "doubts": ["This molecule is one of the check's. At 837 °C and high pressure, ωB97M-V's rate for single molecules is 7.4 times too slow."], "log10 of the calculated channels' forward rate per second at 200, 300 and 400 °C": {"ωB97M-V": [-13.9, -9.4, -6.3], "PBE0-D3(BJ)": [-14.8, -10.2, -6.9], "r²SCAN-D4": [-15.2, -10.5, -7.2], "ωB97M(2)": [-14.9, -10.2, -7.0], "CCSD(T)": [-14.4, -9.8, -6.7]}}, "H2": {"fastest_at_400_°C": "H2 → 2 H", "log10 of a ceiling on the calculated channels' forward rate per second at 200, 300 and 400 °C": {"ωB97M-V": [-39.8, -31.6, -25.8], "PBE0-D3(BJ)": [-38.0, -30.1, -24.5], "r²SCAN-D4": [-39.4, -31.3, -25.6], "ωB97M(2)": [-39.8, -31.6, -25.8], "CCSD(T)": [-40.2, -31.9, -26.1]}}}}, "simulated_growth": {"about": "Simulated every 25 °C. Growth is the metal's atoms a nm² in the last cycle, and counts from 0.15. It's unlimited, as in chemical vapour deposition, if it's over 30 or if a dose of the precursor by itself still deposits over a quarter as much after 200 to 1,900 s of it, on the shared steps, which lack any traps or routes that this cycle's add. That deposit may then still be changing, by tenfold or more. What one reactant deposits otherwise is named at about that share, and etching is a net loss of the metal. Such rates assume an endless supply of gas. Self-limited growth needn't be saturated, since the cycle may clear the residues that stop a reactant by itself. A window is where growth is self-limited, the metal's share of the deposit is within 9 at.% of the film's, the precursor doesn't go on depositing with its residues, and no foreign solid is named. One is named only if it's favoured at the end of every dose (in unlimited growth, of the precursor's), among the elements and the incomplete set of compounds, nearly all binary, that were calculated. The face also has to hold over one atom a nm² of each of its foreign elements, even if only in whole ligands, so a solid may be favoured within a window too. Of several, the one that gains most for each of its atoms is named, though another may be more stable. All four functionals put every checked deposition from a halide, a carbonyl or RuO4 too far uphill, by about half of its enthalpy's mean size, so a lack of growth, or etching, may be false even where they agree.", "doubt": "At 425 °C in RPBE the deposit's ratio of Si to Pt is over an eighth off 1, so some or all of it is another silicide or the metal, though it counts as PtSi. Any metal from the precursor by itself grows at this compound face's rates, though it would soon cover the face, so such growth may be false. The precursor's carbon has no sink in the model's main runs, so any that stays shuts the face, and limits the growth by assumption. A lack of deposition by the precursor alone, or a window's upper end, is therefore no sign that it's stable. In the other limit, if its carbon can also become graphite with no barrier, which may be too easy, the precursor alone first goes on depositing at 450 °C in rev-vdW-DF2. Only bare C atoms and chains become graphite, so any other fragments can jam the face, and delay that by over 100 K. In rev-vdW-DF2 at 300 to 400 °C a dose converts or removes nearly all of the main solid in the one layer within reach, so with a deeper reach it might go on. Near or below the simulated amounts of Pt* and Si*, DFT's layers rebuild the face or react, so their saturation is unsure, and a real face may go on reacting.", "rev-vdW-DF2": {"outcomes": {"50 to 175 °C": "no growth of PtSi", "200 °C": "no growth of PtSi, with solid SiO2 favoured", "225 to 250 °C": "self-limited growth, with solid SiO2 favoured", "275 °C": "self-limited growth", "300 to 550 °C": "self-limited growth; a dose converts or removes nearly all of the main solid within reach, so the amounts may depend on that assumed depth", "575 to 650 °C": "unlimited growth; a dose converts or removes nearly all of the main solid within reach, so the amounts may depend on that assumed depth"}, "°C": [100, 150, 200, 250, 300, 350, 400], "Pt in a cycle": [0, 0, 0.1, 2.8, 9.6, 18, 18], "Si in a cycle": [0, 0, 0.1, 2.8, 9.6, 18, 18], "Pt from the precursor alone, with no sink for its carbon": [0, 0, 0, 0, 0, 0, 0.042], "Pt from the precursor alone, if its residues can form solids, and its carbon graphite, with no barrier": [0, 0, 0, 0, 0, 0, 0.042], "still_changing_in_the_last_cycle": "125 °C", "C left in broken ligands by its first dose": [0, 0, 0, 0, 0, 0, 0], "at_200_°C_where_the_cycles_give_no_growth": {"left_on_each_nm2": {"Si*": 8.5, "Pt(CO)*": 6.0, "H*": 5.0, "SiCl*": 1.2}}}, "r²SCAN+rVV10": {"outcomes": {"50 to 100 °C": "no growth of PtSi", "125 °C": "no growth of PtSi, with solid SiO2 favoured", "150 to 175 °C": "no growth of PtSi", "200 to 225 °C": "no growth of PtSi, with solid SiO2 favoured", "250 to 300 °C": "self-limited growth, with solid SiO2 favoured", "375 to 625 °C": "self-limited growth; a dose converts or removes nearly all of the main solid within reach, so the amounts may depend on that assumed depth", "650 °C": "unlimited growth; a dose converts or removes nearly all of the main solid within reach, so the amounts may depend on that assumed depth"}, "°C": [100, 150, 200, 250, 300, 350, 400], "Pt in a cycle": [0, 0, 0.0064, 0.28, 4.2, 11, 18], "Si in a cycle": [0, 0.0066, 0.0064, 0.28, 4.2, 11, 18], "Pt from the precursor alone, with no sink for its carbon": [0, 0, 0, 0, 0, 0, 0], "Pt from the precursor alone, if its residues can form solids, and its carbon graphite, with no barrier": [0, 0, 0, 0, 0, 0, 0], "still_changing_in_the_last_cycle": "150 °C", "C left in broken ligands by its first dose": [0, 0, 0, 0, 0, 0, 0], "at_225_°C_where_the_cycles_give_no_growth": {"left_on_each_nm2": {"Si*": 10, "Pt(CO)*": 6.1, "H*": 5.1, "SiCl*": 2.1}}}, "optB88-vdW": {"outcomes": {"50 to 175 °C": "no growth of PtSi", "200 °C": "no growth of PtSi, with solid SiO2 favoured", "225 to 250 °C": "self-limited growth, with solid SiO2 favoured", "300 to 550 °C": "self-limited growth; a dose converts or removes nearly all of the main solid within reach, so the amounts may depend on that assumed depth", "575 to 650 °C": "unlimited growth; a dose converts or removes nearly all of the main solid within reach, so the amounts may depend on that assumed depth"}, "°C": [100, 150, 200, 250, 300, 350, 400], "Pt in a cycle": [0, 0, 0.11, 2.9, 9.9, 16, 17], "Si in a cycle": [0, 0.011, 0.11, 2.9, 9.9, 16, 17], "Pt from the precursor alone, with no sink for its carbon": [0, 0, 0, 0, 0, -0.011, 0.03], "Pt from the precursor alone, if its residues can form solids, and its carbon graphite, with no barrier": [0, 0, 0, 0, 0, -0.011, 0.03], "C left in broken ligands by its first dose": [0, 0, 0, 0, 0, 0, 0], "at_200_°C_where_the_cycles_give_no_growth": {"left_on_each_nm2": {"Pt(CO)*": 6.0, "Si*": 6.0, "H*": 5.1, "SiCl*": 1.7}, "most_limiting_step": "Pt(CO)* → Pt* + CO*, in the dose and purge of SiH4. Its barrier on the bare face is 1.51 eV. Made ten times faster both ways, it raises the growth a few cycles later from 0.11 to 1.1, the most of 13 tried that pile up no residue. Over the last 20 of 200 more cycles the mean growth is 1.1 with that haste, and 0.11 without. It makes a bare adatom, which real growth may not need."}}, "RPBE": {"outcomes": {"50 to 300 °C": "no growth of PtSi", "325 to 400 °C": "self-limited growth, off the film's composition", "425 to 600 °C": "self-limited growth; a dose converts or removes nearly all of the main solid within reach, so the amounts may depend on that assumed depth", "625 to 650 °C": "unlimited growth; a dose converts or removes nearly all of the main solid within reach, so the amounts may depend on that assumed depth"}, "°C": [100, 150, 200, 250, 300, 350, 400], "Pt in a cycle": [0, 0, 0, 0, 0.098, 0.73, 1.7], "Si in a cycle": [-0.0091, 0, 0, 0, 0.098, 0.41, 1.1], "Pt from the precursor alone, with no sink for its carbon": [0, 0, 0, 0, 0, 0, 0], "Pt from the precursor alone, if its residues can form solids, and its carbon graphite, with no barrier": [0, 0, 0, 0, 0, 0, 0], "still_changing_in_the_last_cycle": "250 °C", "where_the_film_loses_almost_only_Si,_which_can't_last": "75 to 100 °C", "C left in broken ligands by its first dose": [0, 0, 0, 0, 0, 0, 0], "at_300_°C_where_the_cycles_give_no_growth": {"left_on_each_nm2": {"Pt(CO)*": 6.0, "H*": 3.3, "Si*": 2.7}}}, "rev-vdW-DF2, if every adsorbate crowds every other": {"50 to 275 °C": "no growth of PtSi", "325 to 425 °C": "no growth of PtSi", "450 to 525 °C": "unlimited growth, off the film's composition", "550 to 650 °C": "unlimited growth; a dose converts or removes nearly all of the main solid within reach, so the amounts may depend on that assumed depth"}, "rev-vdW-DF2, if a metal atom can join or leave the film with one halogen, as at a kink": {"50 to 175 °C": "no growth of PtSi", "200 °C": "no growth of PtSi, with solid SiO2 favoured", "225 to 250 °C": "self-limited growth, with solid SiO2 favoured", "300 to 550 °C": "self-limited growth; a dose converts or removes nearly all of the main solid within reach, so the amounts may depend on that assumed depth", "575 to 650 °C": "unlimited growth; a dose converts or removes nearly all of the main solid within reach, so the amounts may depend on that assumed depth"}}, "one_simulated_cycle": {"about": "Cycle 4 of rev-vdW-DF2's simulation at 350 °C, on each nm². Only the largest amounts are given.", "doses": [{"dose": "PtCl2(CO)2", "gases_given_off_less_taken_up": {"CO(g)": 37, "PtCl2(CO)2(g)": -18, "SiCl2(g)": 12, "SiCl4(g)": 3.2, "HCl(g)": 0.28, "SiHCl3(g)": 0.058, "H2(g)": 0.037}, "left_after_its_purge": {"Pt*": 9.8, "Cl*": 5.1}, "change_in_solids": {"Pt2Si(s)": 8.0, "PtSi(s)": -7.5, "Pt3Si(s)": 0.047, "Pt(s)": 0.041}}, {"dose": "SiH4", "gases_given_off_less_taken_up": {"H2(g)": 67, "SiH4(g)": -34, "HCl(g)": 0.04, "SiCl2(g)": 0.007}, "left_after_its_purge": {"Si*": 16, "Cl*": 5.0, "H*": 0.41}, "change_in_solids": {"PtSi(s)": 26, "Pt2Si(s)": -8.0, "Pt3Si(s)": -0.047, "Pt(s)": -0.041}}, {"dose": "H2", "gases_given_off_less_taken_up": {"H2(g)": -0.036, "HCl(g)": 0.025}, "left_after_its_purge": {"Si*": 16, "Cl*": 5.0, "H*": 0.45}, "change_in_solids": {}}]}, "simulated_window_up_to_400_°C": {"rev-vdW-DF2": "275 to 400 °C", "r²SCAN+rVV10": "325 to 400 °C", "optB88-vdW": "275 to 400 °C", "RPBE": "none", "agreement": "The functionals disagree on whether there is one.", "rev-vdW-DF2, if every adsorbate crowds every other": "300 °C", "rev-vdW-DF2, if a metal atom can join or leave the film with one halogen, as at a kink": "275 to 400 °C", "what the precursor's own deposition leaves of each window if its carbon can also become graphite with no barrier": {"rev-vdW-DF2": "275 to 400 °C", "r²SCAN+rVV10": "325 to 400 °C", "optB88-vdW": "275 to 400 °C"}, "self-limited growth, without the window's other conditions": {"rev-vdW-DF2": "225 to 400 °C", "r²SCAN+rVV10": "250 to 400 °C", "optB88-vdW": "225 to 400 °C", "RPBE": "325 to 400 °C"}}}